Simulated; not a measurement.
{"formula": "CaAuIn2", "space_group": "Cmcm", "property": "dilute substitutional solute", "of": {"solute": "Ni"}, "method": {"name": "r²SCAN supercell, relaxed in a fixed cell and corrected for its strain", "program": "dft", "known_error": "In pure non-magnetic metals, plain r²SCAN missed 22 measured heats of solution by 0.13 eV on average and up to 0.5, 32 changes of volume by 0.6 Å³ and up to 3.8, with transition metals' the worst, and 18 bindings with a vacancy by 0.07 eV and up to 0.2, and all three heats at saturation were 0.3 to 0.7 eV too high; no compound was checked."}, "notes": ["One atom of Ni took the place of one of Au or In or Ca in a supercell of 48 atoms that repeats every 10.9 Å, and the atoms were relaxed in the fixed cell. Each of three unlike sites was calculated.", "The values leave out spin–orbit coupling."], "caution": "Some of these results are doubtful; see the notes after them.", "values": {"replaces": "Au", "heat_of_solution_from_its_element_eV": 0.02, "chemical_potential_of_the_replaced_atom_for_that_heat_from_its_element_eV": -0.77, "heat_of_solution_at_saturation_eV": 0.2, "change_of_volume_Å3_per_solute_atom": -8.0}, "structure": {"cell": {"a": 4.581, "b": 10.864, "c": 7.6}, "sites": [["Ca", "4c", 0, 0.0749, 0.25], ["Au", "4c", 0, 0.7888, 0.25], ["In", "8f", 0, 0.3645, 0.0509]], "relaxed_in": "r²SCAN", "starting_structure": "a measured one from the Crystallography Open Database"}, "ground_state": {"method": "r²SCAN", "program": "dft", "energy_above_hull_meV_per_atom": 0, "magnetic_order": "none"}, "notes_on_the_results": {"notes": ["Its heat of solution on Au is 0.02 eV, counted from ferromagnetic fcc Ni (space group Fm-3m). That is for the growth of the host that favours the solute most, with a chemical potential, counted from the element at 0 K, of −0.77 eV for Au, in equilibrium with solid CaIn₂ from the Materials Project. The heat would be 1.03 eV on In and 1.23 eV on Ca, in the growth that favours each. So those differences needn't be site preferences. The Ni prefers the site of Au to that of In by 1.19 eV where the host is grown poorest in Au or Ca, and the site of Au to that of In by 0.70 eV where it is poorest in In. At saturation the heat on Au is 0.20 eV, with chemical potentials, counted from the elements at 0 K, of −0.19 eV for Ni and −0.77 eV for Au, in equilibrium with solid CaIn₂ from the Materials Project, solid CaAuIn from the Materials Project and solid NiIn from the Materials Project. The higher the heat at saturation, the less dissolves.", "With the Ni on Au, relaxing moves the nearest atoms: 6 In by 0.14 Å inwards; 3 Ca by 0.03 Å inwards on average. The Ni stays on the site, and as nearest neighbours has 6 In at 2.69 to 2.72 Å and 3 Ca at 3.04 to 3.26 Å. By the cell's stress and the host's bulk modulus, each atom of Ni would shrink the crystal by 8.0 Å³, or 34% of a mean atom's volume. The Ni has next to no moment.", "On In the Ni would change the volume by −11.8 Å³, and has 2 In at 2.71 to 2.74 Å, 3 Au at 2.79 Å and 2 Ca at 3.15 Å. On Ca it would change the volume by −2.6 Å³, ends 1.75 Å off the site, and has 4 In at 2.58 Å, 1 Au at 2.84 Å and 1 Ca at 2.86 Å.", "No site between the atoms was calculated. Each cell was relaxed again after the Ni had been pushed 0.3 Å off its place, so that no symmetry could hold it. That lowered the cell's energy by 0.76 eV for the lone Ni on Ca, and the results above are for that form. A lower form may still have been missed. Zero-point motion and the entropy of vibrations are left out."]}, "run_times": {"this_property": ["Choice of a supercell: 2 s on 16 vCPUs (AMD EPYC).", "r²SCAN single point, 11 runs: from 33 s (8 atoms, 864 k-points) to 6.0 min (48 atoms, 144 k-points) on 16 vCPUs (AMD EPYC), summing to 20 min.", "r²SCAN relaxation in a fixed cell, 17 runs (48 atoms, 16 k-points): from 28 s (4 steps) to 5.2 min (spin-polarised, 10 steps) on 16 vCPUs (AMD EPYC), summing to 31 min.", "Together these used 13 vCPU-hours.", "Its runs, timed or not, include those on the perfect crystal, but not any shared ones behind its elements' energies and its competing phases."]}}